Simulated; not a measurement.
{"formula": "Ba3Pd4Sn2", "space_group": "C2/m", "property": "relaxed structure and formation energy", "method": {"name": "r²SCAN", "program": "dft", "known_error": "On alloys and other crystals with few anions or none in our tests, it missed measured formation enthalpies by 0.05 eV per atom and volumes by 1.5% on average. Its competing phases and elements may have used any of our builds. Put on one zero, their energies agreed within 0.13 meV per atom in nine of ten, but about one magnetic run in fifty ended in another state."}, "notes": ["A learned potential took the relaxation's first steps, and DFT finished it. No distortion of lower symmetry was looked for, except any that an order of spins or orbitals brings, so the crystal may be unstable against one.", "The values with spin–orbit coupling rest on a further run, with no atom moved. All the others leave it out.", "The hull is built from a list of measured and predicted phases of these elements, in the same method. Most of those were relaxed by a learned potential and then loosely by DFT, which in a few left the potential's cell as it was.", "In our tests the cohesive energies of 22 transition metals missed by 0.4 eV per atom on average, and a compound carries its elements' errors in proportion.", "The states at the Fermi level are averaged over about 0.1 eV.", "A label such as Ba1 counts that element's sites, in the structure's order.", "The formation energy is relative to bcc Ba, fcc Pd (ferromagnetic in r²SCAN, unlike the real metal; the moments lower that metal by about 10 meV per Pd atom) and grey Sn.", "r²SCAN puts grey tin, the reference for Sn, about 0.1 eV per atom too far below white tin, the metal (against the real difference in Mehl et al., arXiv:2010.07168). So a metal's formation energy can be about 0.1 eV too high for each Sn atom, as our fit to measured intermetallics also finds, with a wide scatter. That changes its energy above the hull only where elemental Sn is a competing phase."], "structure": {"cell": {"a": 12.624, "b": 4.66, "c": 9.423, "beta": 110.19}, "sites": [["Ba", "2a", 0, 0, 0], ["Ba", "4i", 0.3693, 0, 0.3042], ["Pd", "4i", 0.1755, 0, 0.4411], ["Pd", "4i", 0.2748, 0, 0.9356], ["Sn", "4i", 0.3522, 0, 0.7027]], "relaxed_in": "r²SCAN", "before_relaxation": {"source": "a calculated one from the Alexandria database", "space_group": "C2/m", "cell": {"a": 12.657, "b": 4.642, "c": 9.64, "beta": 110.63}, "sites": [["Ba", "2a", 0, 0, 0], ["Ba", "4i", 0.3711, 0, 0.304], ["Pd", "4i", 0.1729, 0, 0.4423], ["Pd", "4i", 0.2756, 0, 0.9349], ["Sn", "4i", 0.3514, 0, 0.7044]]}}, "values": {"formation_energy_eV_per_atom": -0.689, "energy_above_hull_meV_per_atom": 80, "cohesive_energy_eV_per_atom": 3.92, "band_gap_eV": 0.0, "states_at_fermi_level_per_eV_per_atom": 0.57, "unenhanced_sommerfeld_coefficient_mJ_per_K2_per_mol_of_atoms": 1.34, "density_g_per_cm3": 6.86, "volume_Å3_per_atom": 28.9, "magnetic_order": "none", "formation_energy_with_spin_orbit_eV_per_atom": -0.686, "band_gap_with_spin_orbit_eV": 0.0, "states_at_fermi_level_with_spin_orbit_per_eV_per_atom": 0.57, "dimensions_of_bonding": 3, "is_polar": false, "nearest_neighbours_Å": {"Pd–Sn": 2.66, "Ba–Pd": 3.14}, "neighbours": {"Ba1": "8 Pd (4 at 3.56, 2 at 3.72 and 2 at 3.98 Å) and 4 Sn at 3.63 Å", "Ba2": "6 Pd at 3.14 to 3.53 Å, 4 Sn (1 at 3.54, 2 at 3.62 and 1 at 3.83 Å) and 1 Ba at 4.01 Å", "Pd1": "3 Sn (2 at 2.66 and 1 at 2.69 Å), 2 Pd at 2.96 Å and 4 Ba (1 at 3.14, 2 at 3.53 and 1 at 3.98 Å)", "Pd2": "1 Sn at 2.69 Å, 2 Pd at 2.80 Å and 6 Ba at 3.26 to 3.72 Å", "Sn": "4 Pd (2 at 2.66 and 2 at 2.69 Å) and 5 Ba (1 at 3.54, 2 at 3.62 and 2 at 3.63 Å) [1 more Ba at 3.83 Å]"}, "lowest_mixture_of_other_formulas": [{"formula": "BaPdSn", "space_group": "P2_1/c", "share_of_atoms": 0.667, "formation_energy_eV_per_atom": -0.83, "structure_is_from": "OQMD"}, {"formula": "BaPd2", "space_group": "Fd-3m", "share_of_atoms": 0.333, "formation_energy_eV_per_atom": -0.648, "structure_is_from": "the Materials Project"}], "energy_above_that_mixture_meV_per_atom": 80}, "notes_on_the_results": {"notes": ["Another structure of this formula, one from Alexandria in space group C2/m too but with its atoms arranged differently, lies 34 meV per atom below the crystal. That structure has a formation energy of −0.723 eV per atom and 27.3 Å³ per atom, and is listed with 9 atoms in its primitive cell. On its own mesh of k-points, that structure's gap is zero in r²SCAN.", "No lower state came from starting with parallel or opposed spins."]}, "run_times": {"relaxation_and_ground_state": ["The learned potential PET-MAD, first guess at the structure, which DFT may not use (9 atoms): 14 s on 4 vCPUs (AMD EPYC).", "r²SCAN single point, 9 runs (9 atoms): from 17 s (120 k-points, light settings) to 45 s (120 k-points, spin-polarised, light settings) on 4 vCPUs (Intel Xeon), summing to 4.7 min.", "r²SCAN single point, 3 runs: from 11 s to 35 s (both of those: 18 atoms, 60 k-points, spin-polarised, light settings) on 16 vCPUs, summing to 63 s.", "r²SCAN relaxation (9 atoms, 144 k-points, 5 steps): 19 s on 16 vCPUs (Intel Xeon).", "r²SCAN single point with band energies (9 atoms, 200 k-points, bands at 236 k-points): 20 s on 16 vCPUs (Intel Xeon).", "r²SCAN single point with density of states (9 atoms, 81 k-points, 648-point k-mesh for the density of states): 11 s on 16 vCPUs (Intel Xeon).", "r²SCAN+SOC single point with density of states (9 atoms, 81 k-points, 648-point k-mesh for the density of states): 42 s on 16 vCPUs (AMD EPYC).", "Together these used 61 vCPU-minutes."]}}